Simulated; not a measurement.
{"formula": "CoNi5Ir6", "space_group": "Immm", "property": "orbital make-up of the electronic states", "method": {"name": "r²SCAN, with Löwdin's projections of the states", "program": "our DFT code", "known_error": "In our tests on 61 crystals, our DFT code and VASP agreed within 0.05 eV on a centre and 1 point on a share nine times in ten, but another choice of orbitals often changes a share by 10 to 60% of itself, and typically moves a centre by 0.1 eV, or by 0.3 for an early metal's d and 0.7 for a metal's p."}, "notes": ["Our DFT code projects the states on free atoms' orbitals, made orthogonal by Löwdin's method, and our own script averages over energy, so counts and shares are approximate.", "A shell's centre is the mean energy of the middle 80% of its filled states, over all its element's atoms, and its marks are the means around their 10% and 90% points. Its count includes its share of the bonds, so a formally empty shell has one too.", "Energies are from the Fermi level, and states are counted down to −12 eV. A shell may have gaps between its marks, so its centre is a mean and needn't be a level. Weight in a distant band can pull a mark far out, and the centre too.", "Densities of states are of both spins, and are converged to about 5%, except beside narrow peaks and in dips. Those at the Fermi level are averaged over about 0.1 eV, so beside a steep edge they take in its tail.", "The rest of the states lies in shells that aren't named, such as most elements' outer s, or in no orbital, as between the atoms. Most metals' empty p shells aren't projected on, so their neighbours' counts and shares take in part of that weight.", "These states are calculated without spin–orbit coupling, which would split Ir 5d.", "The remaining notes are on the crystal's structure and ground state.", "r²SCAN puts the magnetic metals Cr, Fe and Co too low in energy beside many of their compounds, so one that has been made can seem unstable, most of all where that element is among its competing phases.", "r²SCAN can give a metal moments that are too large, or that the real one lacks, and can choose the wrong order."], "structure": {"cell": {"a": 3.763, "b": 7.066, "c": 11.297}, "sites": [["Co", "2a", 0, 0, 0], ["Ni", "2d", 0.5, 0, 0.5], ["Ni", "4i", 0, 0, 0.3331], ["Ni", "4j", 0.5, 0, 0.1651], ["Ir", "4h", 0, 0.2485, 0.5], ["Ir", "8l", 0, 0.2507, 0.1675]], "relaxed_in": "r²SCAN", "starting_structure": "a calculated one from the Alexandria database"}, "values": {"filled_shells": {"Co 3d": {"electrons_per_atom": 7.6, "centre_eV": -3.42, "lower_mark_eV": -5.7, "upper_mark_eV": -1.1}, "Ni 3d": {"electrons_per_atom": 8.7, "centre_eV": -2.31, "lower_mark_eV": -4.7, "upper_mark_eV": -0.7}, "Ir 5d": {"electrons_per_atom": 8.0, "centre_eV": -3.6, "lower_mark_eV": -6.2, "upper_mark_eV": -0.7}}, "states_at_the_fermi_level_per_eV_per_atom": 0.81, "mean_states_per_eV_per_atom_in_ranges_from_the_fermi_level": {"−1.5 to 0 eV": 1.37, "−0.3 to 0 eV": 0.97, "0 to 0.3 eV": 0.95, "0 to 1.5 eV": 0.92}, "shares_at_the_fermi_level_percent": {"Ir 5d": 56, "Ni 3d": 30, "Co 3d": 6, "the rest": 7}, "states_at_the_fermi_level_per_eV_per_atom_of_its_element": {"Co 3d": 0.63, "Ni 3d": 0.59, "Ir 5d": 0.91}}, "ground_state": {"method": "r²SCAN", "program": "our DFT code", "energy_above_hull_meV_per_atom": 72, "magnetic_order": "ferrimagnetic"}, "notes_on_the_results": {"notes": ["Within 1.5 eV of the Fermi level the density of states, per eV and atom and averaged over about 0.1 eV, is highest (1.76) at +0.50 eV. It stays above half of that from +0.12 to +0.83 eV. Within 1.5 eV of the Fermi level it is lowest (0.30) at the upper end of that range."]}, "run_times": {"this_property": ["Our DFT code, r²SCAN single point with density of states (12 atoms, 11×11×11 k-mesh, 20×20×20 k-mesh for the density of states, spin-polarised): 3.0 min on 16 vCPUs (AMD EPYC)."]}}